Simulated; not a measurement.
{"formula": "Pt3Bi2S2", "space_group": "I2_13", "property": "electric field gradients and quadrupole couplings", "method": {"name": "r²SCAN", "program": "dft", "known_error": "In our tests on 74 crystals, 83 quadrupole couplings of various elements lay typically 10% from the measured ones, and within 25% four times in five, though small ones can be far off."}, "notes": ["The gradients are for atoms at rest. Vzz is the tensor's principal value of largest size. A coupling is the size of eQVzz/h, for the isotope's tabulated quadrupole moment Q (Stone, IAEA, INDC(NDS)-0833, 2021, and for Bi arXiv:2503.19488). The gradients are calculated with harder PAW data than usual, which can change the gradients at elements other than Bi by about a tenth.", "Spin–orbit coupling is left out, which can move the gradients at and beside Pt and Bi. In our tests it moved some heavy elements' by next to nothing, and Bi's in Bi₂Se₃ by over half."], "caution": "Some of these results are doubtful; see the notes after them.", "structure": {"cell": {"a": 8.495}, "sites": [["Pt", "12b", 0.2916, 0, 0.25], ["Bi", "8a", 0.0087, 0.0087, 0.0087], ["S", "8a", 0.273, 0.273, 0.273]], "relaxed_in": "r²SCAN", "starting_structure": "a measured one from the Crystallography Open Database"}, "values": {"sites": {"Pt": {"Vzz_1e21_V_per_m2": null}, "Bi": {"Vzz_1e21_V_per_m2": 40.0, "asymmetry": 0.0, "Vzz_axis": "along ⟨111⟩", "isotope": "209Bi", "quadrupole_coupling_size_MHz": 408, "highest_NQR_line_MHz": 68.0}, "S": {"Vzz_1e21_V_per_m2": -3.46, "asymmetry": 0.0, "isotope": "33S", "quadrupole_coupling_size_MHz": 5.81, "highest_NQR_line_MHz": 2.9}}}, "ground_state": {"method": "r²SCAN", "program": "dft", "energy_above_hull_meV_per_atom": 51, "magnetic_order": "none"}, "notes_on_the_results": {"notes": ["In 10²¹ V/m², Vzz comes out as −34.4 (asymmetry 0.03) at Pt. That isn't given as a value, since it's what is left of large parts that cancel, on which our codes have disagreed.", "Among the atoms of Bi, Vzz lies along 4 different directions.", "By Löwdin's projections, Bi's p orbital along the axis of Vzz holds 0.90 electrons, and the two across it 0.99 each on average. These counts move charge from anions to cations, so they compare only between sites with like neighbours, and to about 0.03 electron. In our tests an imbalance of under 0.2 electron followed the gradient poorly.", "At S, a coarser mesh of k-points may change the gradient by up to a quarter, or by 0.04 × 10²¹ V/m² where it is small.", "The remaining notes are on the crystal's structure and ground state.", "Learned potentials relaxed some other structures of this formula and put them higher, and DFT didn't calculate them, so one may still be lower.", "Spin–orbit coupling takes the ground state's density of states at the Fermi level from 0.19 to 0.25 per eV per atom."]}, "run_times": {"this_property": ["r²SCAN single point with electric field gradients (14 atoms, 9×9×9 k-mesh, 800 eV cutoff): 32 s on 16 vCPUs (AMD EPYC).", "r²SCAN single point with electric field gradients (14 atoms, 256 k-points, 800 eV cutoff): 56 s on 4 vCPUs (AMD EPYC).", "r²SCAN single point (14 atoms, 256 k-points): 29 s on 4 vCPUs (AMD EPYC).", "Together these used 14 vCPU-minutes."]}}